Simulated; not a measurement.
{"formula": "NbRuPtGa", "space_group": "I-4m2", "property": "Bader charges", "method": {"name": "r²SCAN, with Bader's analysis of the density", "program": "our DFT code", "known_error": "In our tests on over 100 crystals, our DFT code's and VASP's mean charges of an element differed by 0.01 e in the median, and by about 0.3 e at most, in perchlorates, where our DFT code's match a calculation with all the electrons."}, "notes": ["A Bader charge is not an oxidation state: in a salt it's usually smaller, and in an alloy it also counts how the atoms share the space.", "Our own script averages the atoms' charges, and gives any maximum of the density on a bond between two like atoms of a non-metal or metalloid to those atoms.", "Electrons between the atoms, as in an electride, count as an atom's unless the density has a maximum there.", "The values leave out spin–orbit coupling."], "structure": {"cell": {"a": 4.016, "c": 7.488}, "sites": [["Nb", "2a", 0, 0, 0], ["Ru", "2c", 0, 0.5, 0.25], ["Pt", "2d", 0, 0.5, 0.75], ["Ga", "2b", 0, 0, 0.5]], "relaxed_in": "r²SCAN", "starting_structure": "a calculated one from the Alexandria database"}, "values": {"mean_charges_e": {"Nb": 1.41, "Ru": -0.58, "Pt": -1.15, "Ga": 0.32}, "mean_basin_volumes_Å3": {"Nb": 12.4, "Ru": 16.7, "Pt": 19.0, "Ga": 12.3}}, "ground_state": {"method": "r²SCAN", "program": "our DFT code", "energy_above_hull_meV_per_atom": 89, "magnetic_order": "none"}, "run_times": {"this_property": ["Our DFT code, r²SCAN single point with Bader charges (4 atoms, 3,456 k-points): 21 s on 4 vCPUs (AMD EPYC)."]}}